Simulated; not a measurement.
{"formula": "V5O9", "space_group": "P-1", "property": "a calculation that gave no result", "of": "relaxed structure and ground state", "method": {"name": "r²SCAN", "program": "ABINIT 10.8.3", "in_general": "The crystal is relaxed with density functional theory in ABINIT, a plane-wave PAW code, using r²SCAN, a meta-GGA functional, with spin. DFT starts from a learned potential's guess (PET-MAD or PET-OMat) where that lies near the starting structure, and from the starting structure too where the guess goes far. A few collinear magnetic orders are tried wherever a moment survives, and the relaxation keeps the starting symmetry unless such an order lowers it. All this is at 0 K, for perfectly ordered crystals, without zero-point energy, spin–orbit coupling, a Hubbard U or long-range dispersion forces. ABINIT's PAW files are the JTH set, which was made with PBE."}, "notes": ["Its times may leave out other runs that it had begun."], "structure": {"relaxed_in": null, "starting_structure": "a measured one from the Crystallography Open Database", "before_relaxation": {"space_group": "P-1", "cell": {"a": 5.472, "b": 7.002, "c": 8.352, "alpha": 69.5, "beta": 75.09, "gamma": 71.01}, "sites": [["V", "1a", 0, 0, 0], ["V", "1c", 0, 0.5, 0], ["V", "2i", 0.2776, 0.1763, 0.5753], ["V", "2i", 0.2829, 0.6731, 0.5795], ["V", "2i", 0.3466, 0.6634, 0.203], ["V", "2i", 0.35, 0.1549, 0.208], ["O", "2i", 0.0272, 0.6879, 0.7593], ["O", "2i", 0.063, 0.7005, 0.4184], ["O", "2i", 0.085, 0.6939, 0.0793], ["O", "2i", 0.2566, 0.9657, 0.1373], ["O", "2i", 0.2822, 0.9892, 0.8004], ["O", "2i", 0.3109, 0.9667, 0.4596], ["O", "2i", 0.3743, 0.3509, 0.977], ["O", "2i", 0.4056, 0.3499, 0.3226], ["O", "2i", 0.4173, 0.3655, 0.6333]]}}, "notes_on_the_results": {"notes": ["It was stopped before it finished."]}, "run_times": {"this_calculation": ["The learned potential PET-OMat, first guess at the structure, which DFT may not use (28 atoms): 11 s on 4 vCPUs (AMD EPYC).", "ABINIT, r²SCAN single point (28 atoms, 18 k-points, spin-polarised, light settings): 95 min on 16 vCPUs (AMD EPYC).", "The learned potential PET-OMat, finite-difference Hessian to precondition DFT's relaxation (28 atoms): 14 s on 4 vCPUs (AMD EPYC).", "ABINIT, r²SCAN relaxation, unfinished (28 atoms, 90 k-points, spin-polarised): 8.0 h on 16 vCPUs (AMD EPYC).", "Together these used 153 vCPU-hours."]}}